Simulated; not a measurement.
{"formula": "TiNiZn5", "space_group": "P4/mmm", "property": "relaxed structure and formation energy", "method": {"name": "r²SCAN", "program": "dft", "known_error": "On magnetic metals in our tests, it missed measured formation enthalpies by 0.08 eV per atom and volumes by 2% on average. Its competing phases and elements may have used any of our builds. Put on one zero, their energies agreed within 0.13 meV per atom in nine of ten, but about one magnetic run in fifty ended in another state."}, "notes": ["A learned potential took the relaxation's first steps, and DFT finished it. No distortion of lower symmetry was looked for, except any that an order of spins or orbitals brings, so the crystal may be unstable against one.", "The hull is built from a list of measured and predicted phases of these elements, in the same method. Most of those were relaxed by a learned potential and then loosely by DFT, which in a few left the potential's cell as it was.", "In our tests the cohesive energies of 22 transition metals missed by 0.4 eV per atom on average, and a compound carries its elements' errors in proportion.", "The states at the Fermi level are averaged over about 0.1 eV.", "A label such as Zn1 counts that element's sites, in the structure's order.", "The formation energy is relative to ω-Ti (lower in r²SCAN than its usual form), ferromagnetic fcc Ni and hcp Zn.", "Our list of phases has no other structure of this formula, so none was compared."], "caution": "Some of these results are doubtful; see the notes after them.", "structure": {"cell": {"a": 4.088, "c": 6.088}, "sites": [["Ti", "1a", 0, 0, 0], ["Ni", "1b", 0, 0, 0.5], ["Zn", "1c", 0.5, 0.5, 0], ["Zn", "4i", 0, 0.5, 0.2875]], "relaxed_in": "r²SCAN", "before_relaxation": {"source": "a calculated one from the Alexandria database", "space_group": "P4/mmm", "cell": {"a": 4.158, "c": 6.11}, "sites": [["Ti", "1a", 0, 0, 0], ["Ni", "1b", 0, 0, 0.5], ["Zn", "1c", 0.5, 0.5, 0], ["Zn", "4i", 0, 0.5, 0.286]]}}, "values": {"formation_energy_eV_per_atom": -0.21, "energy_above_hull_meV_per_atom": 33, "cohesive_energy_eV_per_atom": 2.6, "band_gap_eV": 0.0, "states_at_fermi_level_per_eV_per_atom": 0.16, "unenhanced_sommerfeld_coefficient_mJ_per_K2_per_mol_of_atoms": 0.38, "density_g_per_cm3": 7.07, "volume_Å3_per_atom": 14.54, "magnetic_order": "antiferromagnetic", "kind_of_order_is_decided_in_this_method": true, "net_moment_μB_per_formula_unit": 0.0, "dimensions_of_bonding": 3, "is_polar": false, "nearest_neighbours_Å": {"Ni–Zn": 2.42, "Zn–Zn": 2.59, "Ti–Zn": 2.69}, "neighbours": {"Ti": "12 Zn (8 at 2.69 and 4 at 2.89 Å) and 2 Ni at 3.04 Å", "Ni": "8 Zn at 2.42 Å and 2 Ti at 3.04 Å", "Zn1": "8 Zn at 2.69 Å and 4 Ti at 2.89 Å [cuboctahedron]", "Zn2": "2 Ni at 2.42 Å, 7 Zn (1 at 2.59, 2 at 2.69 and 4 at 2.89 Å) and 2 Ti at 2.69 Å"}, "lowest_mixture_of_other_formulas": [{"formula": "Ni16Zn53", "space_group": "Cmce", "share_of_atoms": 0.566, "formation_energy_eV_per_atom": -0.201, "structure_is_from": "the Materials Project"}, {"formula": "TiZn2", "space_group": "P6_3/mmc", "share_of_atoms": 0.411, "formation_energy_eV_per_atom": -0.29, "structure_is_from": "the Materials Project"}, {"formula": "TiNi2Zn", "space_group": "Fm-3m", "share_of_atoms": 0.023, "formation_energy_eV_per_atom": -0.41, "structure_is_from": "the Materials Project"}], "energy_above_that_mixture_meV_per_atom": 33}, "notes_on_the_results": {"notes": ["The relaxed crystal is itself among the listed phases, one from Alexandria.", "Only some starts reach its moments, and DFT often gives such a metal moments that the real one lacks, so this one's may not be real.", "Its electrons could fill whole bands, but these overlap the next by at least 0.79 eV."]}, "run_times": {"relaxation_and_ground_state": ["The learned potential PET-OMat, first guess at the structure, which DFT may not use (7 atoms): 9 s on 4 vCPUs (Intel Xeon).", "r²SCAN single point, 14 runs: from 5 s (7 atoms, 300 k-points, light settings) to 41 s (14 atoms, 432 k-points, spin-polarised) on 4 vCPUs, summing to 3.2 min.", "r²SCAN relaxation, 4 runs: from 9 s (7 atoms, 384 k-points, 6 steps) to 41 s (14 atoms, 192 k-points, spin-polarised, 5 steps) on 4 vCPUs, summing to 1.7 min.", "r²SCAN single point with band energies (14 atoms, 432 k-points, bands at 125 k-points, spin-polarised): 3 s on one H100 GPU.", "Together these used 20 vCPU-minutes and 3 s of an H100."]}}